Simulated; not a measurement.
{"property": "charge levels of a point defect", "host": "crystalline InGaZnO₄, with Ga and Zn ordered in rows", "formula": "InGaZnO4", "space_group": "P2/m", "defect": "N on a site of O", "symbol": "N_O", "method": "The defects' values and the gaps are calculated by DFT, and not measured. The main ones are the hybrid HSE06's, with PBE0's and r²SCAN's beside them where those were obtained. The program is the DFT code, a plane-wave PAW code, at 420 eV, with one mean-value k-point in each supercell. In every functional the cell is held at r²SCAN's lattice, and the host's sites and the distances between them are r²SCAN's. At each charge r²SCAN relaxed many starts in the small cell (sites, bonds made or broken, spins and random moves), and the best of those in the main cell. HSE06 then relaxed the best few at the charges that might be stable, with further starts where a carrier might settle on one atom. PBE0, whose gap is wider, relaxed HSE06's lowest states again. Charged cells have Kumagai and Oba's correction (Phys. Rev. B 89, 195205), by our own code, with the static permittivity. Band edges are the perfect crystal's in the same functional, a hybrid's from a coarse mesh plus r²SCAN's change to a fine one, and they aren't shifted to the measured gap. As a check of the size, r²SCAN's lowest structures were relaxed again in the large cell. There is no spin–orbit coupling, dispersion term or vibrational energy. Each run's spin is collinear and fixed. Open shells with no net spin were tried only on dangling bonds in a covalent crystal, or where some moments had turned over by themselves. Holes on separate anions were mostly tried only with parallel spins, so their net spin is undecided.", "known_error": "Against 60 measured levels of pairs, most of them in Si and none a deep one in an oxide, this method's HSE06 missed by 0.09 eV on average and by at most 0.42, so close levels or spins may be in the wrong order, and 14 of the 60 came out metastable or at or beyond a band's edge. Against 18 measured binding energies HSE06 missed by 0.21 eV on average and by at most 0.74, nearly always binding too strongly. Other functionals' values weren't checked against measurements. Levels in wide-gap oxides and nitrides are probably less sure, since they move with the share of exact exchange. The large cell moved about 95% of r²SCAN's levels and bindings by 0.09 eV or less, though it tends to move a layered host's further. Searching 61 defects again, with three times the random moves, found a lower state in HSE06 for 5 of them, by 0.2 to 0.5 eV, and at 7 of 183 stable charges.", "definitions": "Each charge has the lowest sites, shape and spin that were found for it, so a level may join states on unlike sites. Levels are thermodynamic. Stable charges, structures and unlabelled values are HSE06's. A level at or just beyond an edge is of a localised state, and may lie inside the real gap, above all where HSE06's is too narrow. Another functional's values are for the same charges, from its own valence band, and may lie outside its own gap. They're left out where no such state was obtained in it, or its lowest isn't counted. A state isn't counted if a carrier has over 30% of its weight spread on the far half of the atoms, so shallow, hydrogen-like levels are missing, and such a donor or acceptor shows as charged across the gap. Nor is one in which the host breaks down at an extreme charge, by joining its anions with more holes than the parts bring or by further atoms leaving their sites, though most that have a milder charge's shape do count, as do most pairs with v_O at +2. Such states weren't searched in full. A state's energy is its cell's less the perfect cell's, with its electrons exchanged at the valence band's top and no reservoir for its atoms. Its nearest atoms are in Å from its middle. An atom's moment is the spin in its share of the cell, which can be a neighbour's dangling bond's. A small v is a vacancy.", "notes_with_values_in_HSE06_unless_they_name_another_method": ["Some of these results are doubtful; see the notes after them."], "band_gap_eV": {"HSE06": 2.98, "PBE0": 3.68, "r2SCAN": 1.78}, "stable_charges_in_HSE06": [5, 4, 0, -1], "charge_transition_levels": [{"transition": "(+5/+4)", "above_valence_band_eV": {"HSE06": 0.19, "PBE0": 0.57, "r2SCAN": -0.74, "r2SCAN_in_the_large_cell": -0.77}, "below_conduction_band_in_HSE06_eV": 2.79}, {"transition": "(+4/0)", "above_valence_band_eV": {"HSE06": 1.05, "PBE0": 1.43, "r2SCAN": -0.01, "r2SCAN_in_the_large_cell": -0.07}, "below_conduction_band_in_HSE06_eV": 1.94}, {"transition": "(0/-1)", "above_valence_band_eV": {"HSE06": 2.12, "PBE0": 2.51, "r2SCAN": 1.29, "r2SCAN_in_the_large_cell": 1.28}, "below_conduction_band_in_HSE06_eV": 0.86}], "levels_of_metastable_charges_between": [{"transition": "(+4/+3)", "above_valence_band_eV": {"HSE06": 1.47, "PBE0": 1.85, "r2SCAN": 0.23, "r2SCAN_in_the_large_cell": 0.19}, "below_conduction_band_in_HSE06_eV": 1.51}, {"transition": "(+3/+2)", "above_valence_band_eV": {"HSE06": 1.02, "PBE0": 1.41, "r2SCAN": 0.13, "r2SCAN_in_the_large_cell": -0.02}, "below_conduction_band_in_HSE06_eV": 1.96}, {"transition": "(+2/+1)", "above_valence_band_eV": {"HSE06": 1.25}, "below_conduction_band_in_HSE06_eV": 1.73}, {"transition": "(+1/0)", "above_valence_band_eV": {"HSE06": 0.44}, "below_conduction_band_in_HSE06_eV": 2.54}], "states": [{"method": "HSE06", "charge": 5, "stable_for_fermi_levels_eV": [0.0, 0.19], "net_spin_μB": 0, "structure": "One N lies between the sites, with 2 O at 1.22 to 1.27 Å and 1 In at 2.46 Å. A 4-fold site of O is empty, 2.12 Å from the N. Of the host's other atoms, these have drawn together: O–In from 3.38 to 2.20 Å.", "energy_eV": {"HSE06": 180.893}, "of_which_Kumagai_Oba_correction_eV": 3.136, "nearest_atoms": ["N 0.35 0.96 0.29", "O 1.25 1.76 0.09", "O 0.02 0.91 1.52", "In 1.49 -1.96 -1.22", "Zn -0.31 -1.21 2.08", "In -2.17 -2.04 -1.41", "In -0.52 1.03 -2.01", "O -1.92 1.85 -0.43", "O 1.34 -1.77 1.46", "Ga 1.61 2.08 2.23", "O -0.32 -2.70 -2.25", "O 1.28 -0.02 -2.13", "O -2.00 -1.93 1.79", "O -2.15 -0.17 -2.40", "Zn -2.19 2.02 1.51"], "next_state_found": {"method": "HSE06", "higher_by_eV": {"HSE06": 0.08}, "net_spin_μB": 0, "structure": "One N lies between the sites, with 2 O at 1.22 to 1.27 Å and 1 In at 2.44 Å. A 4-fold site of O is empty, 2.13 Å from the N. Of the host's other atoms, these have drawn together: O–In from 3.38 to 2.21 Å."}}, {"method": "HSE06", "charge": 4, "stable_for_fermi_levels_eV": [0.19, 1.05], "net_spin_μB": 1, "structure": "One N lies between the sites, with 2 O at 1.32 to 1.37 Å and 1 In at 2.30 Å. A 4-fold site of O is empty, 2.04 Å from the N. Of the host's other atoms, these have drawn together: O–In from 3.38 to 2.25 Å. Its largest moments, in μB, are 0.63 on N, 0.20 on O and 0.10 on O.", "energy_eV": {"HSE06": 181.083}, "of_which_Kumagai_Oba_correction_eV": 1.968, "nearest_atoms": ["N 0.38 0.92 0.23", "O 1.34 1.81 0.11", "O -0.09 1.00 1.51", "In 1.45 -1.91 -1.19", "In -0.54 1.06 -1.87", "Zn -0.34 -1.02 2.09", "In -2.20 -2.00 -1.35", "Ga 1.51 2.06 2.16", "O -0.36 -2.66 -2.20", "O 1.31 -1.75 1.63", "O 1.28 0.00 -2.14", "O -2.04 1.93 -0.40", "O -2.01 -1.86 1.85", "O -2.17 -0.12 -2.33", "Zn -2.10 2.01 1.56"], "next_state_found": {"method": "HSE06", "higher_by_eV": {"HSE06": 0.08}, "net_spin_μB": 1, "structure": "One N lies between the sites, with 2 O at 1.32 to 1.37 Å and 1 In at 2.29 Å. A 4-fold site of O is empty, 2.04 Å from the N. Of the host's other atoms, these have drawn together: O–In from 3.38 to 2.26 Å. Its largest moments, in μB, are 0.63 on N, 0.20 on O and 0.10 on O."}}, {"method": "HSE06", "charge": 3, "stable_for_fermi_levels_eV": null, "net_spin_μB": 2, "structure": "One N lies 0.75 Å from a 4-fold site of O, with 1 O at 1.24 Å, 2 Zn at 2.21 to 2.22 Å and 1 Ga at 2.22 Å. One O lies between the sites, with 1 N at 1.24 Å, 1 Zn at 2.20 Å, 1 In at 2.41 Å and 2 O at 2.71 to 2.72 Å. A 4-fold site of O is empty, 2.36 Å from the N and 1.15 Å from the O. Those two atoms are 1.24 Å apart. Of the host's other atoms, these have drawn together: In–O from 3.38 to 2.48 Å. Its largest moments, in μB, are 1.08 on N and 0.64 on O.", "energy_eV": {"HSE06": 182.552}, "of_which_Kumagai_Oba_correction_eV": 1.096}, {"method": "HSE06", "charge": 2, "stable_for_fermi_levels_eV": null, "net_spin_μB": 1, "structure": "One N lies 0.58 Å from a 4-fold site of O, with 1 O at 1.36 Å, 1 Ga at 1.96 Å and 2 Zn at 2.03 to 2.22 Å. One O lies between the sites, with 1 N at 1.36 Å, 1 Zn at 2.00 Å and 1 In at 2.21 Å. A 4-fold site of O is empty, 2.60 Å from the N and 1.25 Å from the O. Those two atoms are 1.36 Å apart. Its largest moments, in μB, are 0.64 on N and 0.23 on O.", "energy_eV": {"HSE06": 183.572}, "of_which_Kumagai_Oba_correction_eV": 0.498}, {"method": "HSE06", "charge": 1, "stable_for_fermi_levels_eV": null, "net_spin_μB": 2, "structure": "One N lies on a 4-fold site of O, with 1 Ga at 1.95 Å and 2 Zn at 2.04 to 2.05 Å. Its largest moments, in μB, are 1.49 on N.", "energy_eV": {"HSE06": 184.826}, "of_which_Kumagai_Oba_correction_eV": 0.143}, {"method": "HSE06", "charge": 0, "stable_for_fermi_levels_eV": [1.05, 2.12], "net_spin_μB": 1, "structure": "One N lies on a 4-fold site of O, with 2 Ga at 1.92 Å and 1 Zn at 1.97 Å. Its largest moments, in μB, are 0.84 on N.", "energy_eV": {"HSE06": 185.271}, "of_which_Kumagai_Oba_correction_eV": 0, "nearest_atoms": ["N 0.00 0.00 0.00", "Ga -1.64 0.98 -0.15", "Ga 0.02 -1.91 -0.15", "Zn 1.70 0.98 -0.19", "Zn 0.08 0.04 2.50", "O 0.00 -1.87 2.05", "O -1.62 0.94 2.05", "O -1.62 0.97 -2.10", "O 0.03 -1.89 -2.10", "O 1.67 0.97 -2.20", "O 1.78 1.02 2.19"]}, {"method": "HSE06", "charge": -1, "stable_for_fermi_levels_eV": [2.12, 2.98], "net_spin_μB": 0, "structure": "One N lies on a 4-fold site of O, with 2 Ga at 1.87 Å and 2 Zn at 1.93 to 2.08 Å.", "energy_eV": {"HSE06": 187.39}, "of_which_Kumagai_Oba_correction_eV": 0.146, "nearest_atoms": ["N 0.00 0.00 0.00", "Ga -1.58 0.93 -0.36", "Ga 0.02 -1.83 -0.35", "Zn 1.64 0.94 -0.40", "Zn 0.05 0.02 2.08", "O 0.00 -1.98 1.99", "O -1.72 0.98 2.01", "O 1.83 1.05 2.08", "O -1.64 0.97 -2.31", "O 0.02 -1.91 -2.31"], "next_state_found": {"method": "HSE06", "higher_by_eV": {"HSE06": 0.08}, "net_spin_μB": 0, "structure": "One N lies on a 4-fold site of O, with 1 Ga at 1.89 Å and 3 In at 2.14 to 2.15 Å."}}], "search": {"charges_tried": [-3, -2, -1, 0, 1, 2, 3, 4, 5, 6, 7], "r2SCAN_relaxations_in_the_small_cell": 800, "r2SCAN_relaxations_in_the_main_cell": 63, "HSE06_relaxations": 34}, "host_crystal": {"lattice": "relaxed in r²SCAN", "primitive_cell_Å": ["6.6339 0.0247 0.0277", "-1.6478 2.8541 0.0000", "1.6985 0.9806 8.6079"], "atoms_Å": ["Ga 1.6543 2.8578 0.0470", "In 1.6927 2.8800 5.5759", "Ga 0.0327 1.9216 2.4968", "O 1.6350 2.8467 2.2002", "O 0.0520 1.9327 0.3436", "O 6.6606 1.9428 4.4664", "O 5.0066 0.9878 6.7130", "Zn 1.6929 0.9774 8.5639", "In 5.0097 2.8923 5.5897", "Zn 3.3403 1.9285 2.5878", "O 5.0529 2.9173 2.3209", "O 3.2680 1.8868 0.2505", "O 3.3670 1.9440 4.5695", "O 1.6662 0.9620 6.5822"], "static_permittivity_in_r2SCAN_xx_yy_zz": [9.2, 9.1, 17.2], "supercells": {"small": {"atoms": 84, "nearest_image_Å": 9.9}, "main": {"atoms": 168, "nearest_image_Å": 13.2, "matrix": [[-2, -3, 1], [0, 3, -1], [-1, -3, -1]], "k_point": [0.147, 0.187, -0.292]}, "large": {"atoms": 336, "nearest_image_Å": 17.3}}}, "notes_on_the_results": {"notes_with_values_in_HSE06_unless_they_name_another_method": ["N_O(+5) moves, in r²SCAN, by +0.27 eV in the large cell, so its energy isn't converged with the size.", "N_O(+5) has a charge correction of 3.1 eV, so its energy is less sure.", "N_O(+5) fits a point charge poorly, so its correction may be off by 0.3 eV, by a rough estimate.", "N_O(+4) moves, in r²SCAN, by +0.24 eV in the large cell, so its energy isn't converged with the size.", "N_O(+4) fits a point charge poorly, so its correction may be off by 0.2 eV, by a rough estimate."]}, "run_times": ["search of many r²SCAN relaxations, four at a time, in the small cell, 11 runs (84 atoms): 496 to 5,699 s each on 16 vCPUs (AMD EPYC).", "r²SCAN relaxation, in the main cell, 64 runs: 75 to 432 s each on 8 vCPUs (AMD EPYC).", "HSE06 band edges, in the primitive cell (14 atoms): 20 s on 32 vCPUs (AMD EPYC).", "r²SCAN band edges, in the primitive cell, 2 runs (14 atoms): 8 to 75 s each on 32 vCPUs (AMD EPYC).", "HSE06 relaxation, in the main cell, 35 runs: 7 to 23 s each on one H100.", "r²SCAN relaxation, in the large cell: 64 s on 32 vCPUs (AMD EPYC).", "r²SCAN relaxation, in the large cell, 6 runs: 7 to 18 s each on one H100.", "PBE0 relaxation, in the main cell, 7 runs: 7 to 11 s each on one H100.", "PBE0 band edges, in the primitive cell (14 atoms): 19 s on 32 vCPUs (AMD EPYC)."]}